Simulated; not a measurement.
{"formula": "Mg2Ge", "space_group": "Fm-3m", "property": "relaxed structure and ground state", "method": {"name": "AM05", "program": "VASP 6.6.1", "in_general": "The crystal is relaxed with density functional theory in VASP, a plane-wave PAW code, using AM05, a GGA functional, with spin. DFT starts from a learned potential's guess (PET-MAD or PET-OMat) where that lies near the starting structure, and from the starting structure too where the guess goes far. A few collinear magnetic orders are tried wherever a moment survives, and the relaxation keeps the starting symmetry unless such an order lowers it. All this is at 0 K, for perfectly ordered crystals, without zero-point energy, spin–orbit coupling, a Hubbard U or long-range dispersion forces. VASP gives the energies, forces and stresses, and our own optimiser moves the atoms and the cell, with the stress corrected for the finite cutoff."}, "values": {"volume_Å3_per_atom": 21.54, "density_g_per_cm3": 3.12, "formation_energy_eV_per_atom": -0.235, "band_gap_eV": 0.08, "least_direct_gap_eV": 1.03, "magnetic_order": "none"}, "structure": {"cell": {"a": 6.37}, "sites": [["Mg", "8c", 0.25, 0.25, 0.25], ["Ge", "4a", 0, 0, 0]], "relaxed_in": "AM05", "starting_structure": "a measured one from the Crystallography Open Database", "before_relaxation": {"space_group": "Fm-3m", "cell": {"a": 6.378}, "sites": [["Mg", "8c", 0.25, 0.25, 0.25], ["Ge", "4a", 0, 0, 0]]}}, "measured": ["Measured at an unlisted temperature: a = 6.378 Å (Wyckoff, Crystal Structures, volume 1, 1963; COD 9009014). That cell is probably in the old kX units, and so may be 0.2% too short. The relaxed volume is 0.4% smaller."], "notes_on_the_results": {"notes": ["Relaxed Mg₂Ge: space group Fm-3m, 3 atoms in the primitive cell, 21.54 Å³ per atom, 3.12 g/cm³", "Neighbours: Mg has 4 Ge at 2.76 Å and 6 Mg at 3.18 Å. Ge has 8 Mg at 2.76 Å [cube].", "Formation energy: −0.235 eV per atom, from hcp Mg (space group P6_3/mmc) and Ge (space group Fd-3m).", "Magnetism: no moments survive from a start with parallel spins.", "Band gap (AM05): 0.08 eV, indirect, from Γ to X. The least direct gap is 1.03 eV, at Γ."]}, "run_times": {"this_calculation": ["The learned potential PET-MAD, first guess at the structure, which DFT may not use (3 atoms): 15 s on 4 vCPUs (AMD EPYC).", "VASP, AM05 single point, 2 runs (3 atoms): 13 s (7×7×7 k-mesh) and 14 s (4×4×4 k-mesh, spin-polarised, light settings) on 16 vCPUs.", "The learned potential PET-OMat, finite-difference Hessian to precondition DFT's relaxation (3 atoms): 11 s on 4 vCPUs (AMD EPYC).", "VASP, AM05 relaxation (3 atoms, 7×7×7 k-mesh, 3 steps): 35 s on 16 vCPUs (AMD EPYC).", "VASP, AM05 single point with band energies (3 atoms, 7×7×7 k-mesh, bands at 118 k-points): 43 s on 16 vCPUs (AMD EPYC).", "Together these used 30 vCPU-minutes."]}}